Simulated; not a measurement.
{"formula": "TaNbW2", "space_group": "P4/mmm", "property": "relaxed structure and formation energy", "method": {"name": "r²SCAN", "program": "dft", "known_error": "On alloys and other crystals with few anions or none in our tests, it missed measured formation enthalpies by 0.05 eV per atom and volumes by 1.5% on average. Its competing phases and elements may have used any of our builds. Put on one zero, their energies agreed within 0.13 meV per atom in nine of ten, but about one magnetic run in fifty ended in another state."}, "notes": ["A learned potential took the relaxation's first steps, and DFT finished it. No distortion of lower symmetry was looked for, except any that an order of spins or orbitals brings, so the crystal may be unstable against one.", "The values with spin–orbit coupling rest on a further run, with no atom moved. All the others leave it out.", "The hull is built from a list of measured and predicted phases of these elements, in the same method. Most of those were relaxed by a learned potential and then loosely by DFT, which in a few left the potential's cell as it was.", "In our tests the cohesive energies of 22 transition metals missed by 0.4 eV per atom on average, and a compound carries its elements' errors in proportion.", "The states at the Fermi level are averaged over about 0.1 eV.", "The formation energy is relative to bcc Ta, bcc Nb and bcc W."], "structure": {"cell": {"a": 3.225, "c": 6.458}, "sites": [["Ta", "1a", 0, 0, 0], ["Nb", "1b", 0, 0, 0.5], ["W", "2h", 0.5, 0.5, 0.2504]], "relaxed_in": "r²SCAN", "before_relaxation": {"source": "a calculated one from the Alexandria database", "space_group": "P4/mmm", "cell": {"a": 3.241, "c": 6.482}, "sites": [["Ta", "1a", 0, 0, 0], ["Nb", "1b", 0, 0, 0.5], ["W", "2h", 0.5, 0.5, 0.2499]]}}, "values": {"formation_energy_eV_per_atom": -0.067, "energy_above_hull_meV_per_atom": 23, "cohesive_energy_eV_per_atom": 7.65, "band_gap_eV": 0.0, "states_at_fermi_level_per_eV_per_atom": 0.7, "unenhanced_sommerfeld_coefficient_mJ_per_K2_per_mol_of_atoms": 1.64, "density_g_per_cm3": 15.86, "volume_Å3_per_atom": 16.79, "magnetic_order": "none", "formation_energy_with_spin_orbit_eV_per_atom": -0.058, "band_gap_with_spin_orbit_eV": 0.0, "states_at_fermi_level_with_spin_orbit_per_eV_per_atom": 0.71, "dimensions_of_bonding": 3, "is_polar": false, "nearest_neighbours_Å": {"Nb–W": 2.79, "Ta–W": 2.8}, "neighbours": {"Ta": "8 W at 2.80 Å, 4 Ta at 3.23 Å and 2 Nb at 3.23 Å", "Nb": "8 W at 2.79 Å, 4 Nb at 3.23 Å and 2 Ta at 3.23 Å", "W": "4 Nb at 2.79 Å, 4 Ta at 2.80 Å and 6 W (1 at 3.22 and 5 at 3.23 Å)"}, "lowest_mixture_of_other_formulas": [{"formula": "TaW2", "space_group": "I4/mmm", "share_of_atoms": 0.75, "formation_energy_eV_per_atom": -0.119, "structure_is_from": "OQMD"}, {"formula": "Nb", "share_of_atoms": 0.25}], "energy_above_that_mixture_meV_per_atom": 23}, "notes_on_the_results": {"notes": ["Another structure of this formula, one from OQMD in space group F-43m, lies 4 meV per atom above the crystal, which counts as a tie, and has nearly the same volume.", "No lower state came from starting with parallel or opposed spins."]}, "run_times": {"relaxation_and_ground_state": ["The learned potential PET-MAD, first guess at the structure, which DFT may not use (4 atoms): 11 s on 4 vCPUs (AMD EPYC).", "r²SCAN single point, 11 runs: from 5 s (4 atoms, 128 k-points, spin-polarised) to 16 s (8 atoms, 256 k-points, spin-polarised, light settings) on 4 vCPUs, summing to 1.7 min.", "r²SCAN relaxation (4 atoms, 512 k-points, 5 steps): 8 s on 4 vCPUs (Intel Xeon).", "r²SCAN relaxation (4 atoms, 3,150 k-points, 4 steps): 10 s on 16 vCPUs (AMD EPYC).", "r²SCAN single point with band energies (4 atoms, 648 k-points, bands at 277 k-points): 6 s on 4 vCPUs (Intel Xeon).", "r²SCAN single point with density of states (4 atoms, 1,944 k-points): 10 s on 4 vCPUs (Intel Xeon).", "r²SCAN+SOC single point with density of states (4 atoms, 1,944 k-points): 11 s on 16 vCPUs (AMD EPYC).", "Together these used 15 vCPU-minutes."]}}